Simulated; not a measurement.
{"formula": "AgZn2GaS4", "space_group": "I-42m", "property": "elastic stiffness", "method": {"name": "r²SCAN, from the stresses under strains of about 1% with the atoms relaxed, at 0 K", "program": "dft", "known_error": "In our tests of r²SCAN on semiconductors and insulators without moments, the bulk modulus was typically 6% from the measured one (167 crystals), and the shear modulus 4%, mostly too high (57)."}, "notes": ["The constants are the independent ones, in Voigt's notation, with x along a and y in the plane of a and b.", "The first three moduli are a polycrystal's, as Hill's means of Reuss's and Voigt's bounds, and they give the sound speeds and the Debye temperature. The hydrostatic bulk modulus is a single crystal's, in the limit of zero pressure. The minimum conductivity is Cahill's estimate of what vibrations alone would carry in the same solid fully disordered, at high temperature, and isn't the crystal's.", "An elastically stable crystal can still have unstable vibrations.", "The remaining notes are on the crystal's structure and ground state.", "r²SCAN puts Cu's and Ag's filled d levels too high, so such a compound's gap is typically 0.6 to 1.1 eV too narrow, and can close."], "values": {"bulk_modulus_GPa": 74.5, "shear_modulus_GPa": 28.2, "young_modulus_GPa": 75.1, "poisson_ratio": 0.33, "elastically_stable": true, "elastic_constants_GPa": {"C11": 99.1, "C12": 62.7, "C13": 63.1, "C33": 94.8, "C44": 38.3, "C66": 40.7}, "density_g_per_cm3": 4.42, "hydrostatic_bulk_modulus_GPa": 74.5, "bulk_modulus_bounds_GPa": [74.5, 74.5], "shear_modulus_bounds_GPa": [26.0, 30.4], "universal_anisotropy_index": 0.85, "bulk_over_shear_modulus": 2.64, "young_moduli_along_x_y_z_GPa": [49.6, 49.6, 45.6], "linear_compressibilities_along_x_y_z_per_TPa": [4.3, 4.3, 4.83], "longitudinal_sound_speed_km_per_s": 5.04, "transverse_sound_speed_km_per_s": 2.53, "mean_sound_speed_km_per_s": 2.83, "debye_temperature_K": 308, "minimum_lattice_thermal_conductivity_W_per_m_K": 0.75}, "structure": {"cell": {"a": 5.553, "c": 10.636}, "sites": [["Ag", "2a", 0, 0, 0], ["Zn", "4d", 0, 0.5, 0.25], ["Ga", "2b", 0, 0, 0.5], ["S", "8i", 0.2313, 0.2313, 0.3702]], "relaxed_in": "r²SCAN", "starting_structure": "a calculated one, made by putting other elements into a structure from the Materials Project or the Crystallography Open Database and relaxing it with the learned potential PET-OMat"}, "ground_state": {"method": "r²SCAN", "program": "dft", "energy_above_hull_meV_per_atom": 10, "magnetic_order": "none"}, "run_times": {"this_property": ["r²SCAN relaxation in a fixed cell for the elastic constants, 2 runs (8 atoms, 147 k-points, 5 steps): 19 to 23 s each on 16 vCPUs (AMD EPYC).", "r²SCAN relaxation in a fixed cell for the elastic constants, 3 runs (8 atoms, 147 k-points): from 8 s (1 step) to 31 s (6 steps) on 4 vCPUs (AMD EPYC), summing to 66 s.", "Together these used 16 vCPU-minutes."]}}